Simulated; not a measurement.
{"material": "amorphous Hf₀.₆La₀.₄O₁.₈ on monolayer WSe₂", "family": "amorphous insulators on monolayer channels", "design": {"channel": "WSe2", "host": "Hf", "guest": "La", "share": 0.4, "nitrogen": 0}, "what": "one periodic stack of amorphous Hf₀.₆La₀.₄O₁.₈ and monolayer WSe₂, with two interfaces", "formula": "Hf24La16W12H8O76Se24", "method": "A stack is periodic, with one perfect trigonal prismatic sheet of 12 formula units between the two faces of a film of the insulator. The film was melted and quenched alone by the learned potential PET-MAD, with every mass set to 25 u, and four hydrogens on each face, which extra anions balance (two H₂O in an oxide). Restraints kept it within 21 Å, the anions apart, and each hydrogen on an anion near its face. That potential, with D3's dispersion, laid the sheet on the film and set the stack's height. Then r²SCAN+rVV10 relaxed its atoms for up to about eight steps at Γ, and r²SCAN at one other k-point lined up the sheet and the film's middle by the potentials at their atoms. The insulator's edges are medians over 6 cells of the glass alone, which PET-MAD quenched and r²SCAN relaxed. They are from PBE0 with 1/ε∞ of exact exchange, in one snapshot of PET-MAD's zero-point and 300 K vibrations. The sheet is cut from the 2H crystal, as r²SCAN+rVV10 relaxes that. Its edges are the free sheet's in HSE06, each moved as spin–orbit coupling moves r²SCAN's. The code is our DFT code, but for the crystal, the spin–orbit shifts and the glass's ε∞, which are VASP's.", "check_against_measurements": {"summary": "This method failed its check, against 20 barriers for holes by photoemission on MoS₂ and WS₂ of one or more layers. A change of insulator was 1.31 eV off (root mean square), where 0.5 was allowed and predicting no change gives 1.28. The values were 1.0 eV off, and the worst, one each of TiO₂ and ZnO, 2.5 eV. Three changes of channel on silica were 0.95 eV off, against 0.57. Six conduction edges by internal photoemission were from 0.4 eV too low to 1.4 eV too high. These figures are from before hydrogen was tethered to the anions in the melt. The channel's gap, which the barrier for electrons subtracts, is unchecked, as are the density, the permittivity and the bonds.", "properties": {}}, "caveats": ["The barriers rest on the dipoles of the film's faces, which the potential and the assumed amount of hydrogen set, and the standard errors leave that out. The potential feels no long-range field, and nothing keeps a film unpolarised. So a stack's barriers are for the film's middle, between faces whose own can differ by 2 eV. An insulator that is grown on a sheet may meet it quite differently, and its screening of the sheet's gap isn't included.", "A stack has a gap if r²SCAN gives it over 0.3 eV at its one k-point. The others are averaged in, and the mean is unsound if they are the majority.", "By our own rule, a cell is partly crystallised if its cations' strongest Bragg peak is over half a perfect crystal's. Glassy ones have 0.15 to 0.4 of it, and some lie between.", "The hybrid's gaps of these glasses can miss those of real films by about 2 eV either way. Silica's is 9.9 eV against a measured 8.9 (Afanas'ev and Stesmans, 2000).", "The quick quench leaves defects in some films, such as molecules of water, or silicon with under four anions."], "this_stack": {"electron_barrier_ev": 1.757, "hole_barrier_ev": 2.312, "r2scan_gap_at_one_k_point_ev": 2.263}, "mean_of_all_stacks": {"electron_barrier_ev": 2.407, "hole_barrier_ev": 1.665, "percent_with_a_gap": 100.0}, "partly_crystallised": false, "strongest_bragg_peak_of_the_cations": 0.252, "closest_pair_across_without_hydrogen": {"atoms": "Se–O", "angstrom": 3.0}, "hydrogens_on_no_anion": 0, "quench_ps": 13.8, "structure_from_learned_potential": {"lattice_angstrom": [[11.424, 0.0, 0.0], [-5.712, 9.894, 0.0], [0.0, 0.0, 25.08]], "sites_fractional": [["W", 0.1659, 0.6653, 0.065], ["Se", 0.8334, 0.3322, 0.9989], ["Se", 0.8323, 0.3318, 0.1315], ["W", 0.3354, 0.9981, 0.0656], ["Se", 0.999, 0.6644, 0.9986], ["Se", 0.9992, 0.6643, 0.1319], ["W", 0.1665, 0.1684, 0.0659], ["Se", 0.8323, 0.8317, 0.9986], ["Se", 0.8312, 0.8315, 0.1316], ["W", 0.3329, 0.4986, 0.0649], ["Se", 0.0014, 0.1669, 0.9993], ["Se", 0.9989, 0.1656, 0.132], ["W", 0.4997, 0.8323, 0.0646], ["Se", 0.166, 0.4985, 0.9988], ["Se", 0.1664, 0.4989, 0.1312], ["W", 0.4998, 0.3326, 0.0654], ["Se", 0.165, 0.9977, 0.0024], ["Se", 0.1636, 0.9958, 0.1297], ["W", 0.6661, 0.6651, 0.065], ["Se", 0.3328, 0.3315, 0.9988], ["Se", 0.3338, 0.3335, 0.1317], ["W", 0.8334, 0.9992, 0.0649], ["Se", 0.4996, 0.6651, 0.9985], ["Se", 0.4996, 0.6659, 0.131], ["W", 0.6664, 0.1655, 0.0649], ["Se", 0.3326, 0.832, 0.9986], ["Se", 0.3335, 0.8312, 0.1314], ["W", 0.833, 0.4989, 0.0653], ["Se", 0.4993, 0.1654, 0.9989], ["Se", 0.5002, 0.1657, 0.1315], ["W", 0.9949, 0.8273, 0.0654], ["Se", 0.6663, 0.4984, 0.9988], ["Se", 0.6664, 0.4992, 0.1317], ["W", 0.9997, 0.3322, 0.0654], ["Se", 0.6673, 0.9997, 0.9981], ["Se", 0.6663, 0.9987, 0.1311], ["La", 0.0803, 0.6358, 0.3063], ["La", 0.7042, 0.5077, 0.3184], ["O", 0.1355, 0.2736, 0.3458], ["O", 0.6987, 0.4695, 0.7407], ["O", 0.546, 0.4167, 0.6538], ["Hf", 0.0912, 0.0866, 0.3709], ["O", 0.2872, 0.8601, 0.458], ["O", 0.2528, 0.5878, 0.2632], ["Hf", 0.6744, 0.0928, 0.3555], ["Hf", 0.409, 0.2888, 0.4053], ["La", 0.8595, 0.9759, 0.4932], ["O", 0.72, 0.6981, 0.3947], ["Hf", 0.9731, 0.2966, 0.3831], ["La", 0.1056, 0.7486, 0.6582], ["O", 0.2434, 0.8312, 0.3394], ["O", 0.5374, 0.611, 0.5796], ["O", 0.772, 0.022, 0.5714], ["O", 0.8807, 0.531, 0.2583], ["O", 0.2077, 0.9433, 0.7117], ["Hf", 0.0709, 0.081, 0.8494], ["O", 0.3093, 0.1878, 0.5908], ["O", 0.1748, 0.4291, 0.7352], ["Hf", 0.434, 0.3931, 0.5865], ["La", 0.3909, 0.1597, 0.6869], ["O", 0.5712, 0.3685, 0.8428], ["O", 0.1941, 0.013, 0.8816], ["O", 0.034, 0.8813, 0.4765], ["O", 0.5279, 0.0393, 0.5276], ["O", 0.1169, 0.7318, 0.7982], ["O", 0.1366, 0.8055, 0.5626], ["Hf", 0.4788, 0.8797, 0.4822], ["O", 0.7827, 0.7234, 0.4986], ["O", 0.9148, 0.6089, 0.371], ["O", 0.5809, 0.848, 0.8657], ["Hf", 0.8407, 0.1112, 0.7185], ["O", 0.9957, 0.1365, 0.769], ["La", 0.7221, 0.8223, 0.6254], ["O", 0.7148, 0.6975, 0.2834], ["O", 0.6729, 0.9903, 0.6719], ["O", 0.1111, 0.4886, 0.3588], ["O", 0.7804, 0.2505, 0.7325], ["O", 0.7193, 0.9682, 0.7787], ["Hf", 0.0405, 0.9717, 0.7332], ["O", 0.6264, 0.84, 0.4754], ["O", 0.4115, 0.3757, 0.7564], ["O", 0.9689, 0.8828, 0.3741], ["O", 0.9064, 0.9884, 0.6814], ["Hf", 0.4623, 0.8422, 0.6827], ["O", 0.6063, 0.4063, 0.4183], ["Hf", 0.6246, 0.0565, 0.5979], ["O", 0.0675, 0.3912, 0.4583], ["O", 0.694, 0.1737, 0.8493], ["O", 0.0647, 0.168, 0.5249], ["Hf", 0.561, 0.5282, 0.7236], ["O", 0.3201, 0.4371, 0.5306], ["La", 0.654, 0.2922, 0.4855], ["O", 0.8818, 0.6215, 0.6112], ["O", 0.4328, 0.1456, 0.4475], ["O", 0.3605, 0.6861, 0.5087], ["O", 0.5094, 0.1028, 0.3296], ["La", 0.7831, 0.4201, 0.658], ["Hf", 0.5413, 0.7624, 0.7939], ["O", 0.2848, 0.1346, 0.2356], ["O", 0.9629, 0.1219, 0.416], ["O", 0.2845, 0.1046, 0.3566], ["La", 0.8667, 0.6661, 0.7961], ["O", 0.4963, 0.1573, 0.7654], ["O", 0.4274, 0.841, 0.7607], ["La", 0.0659, 0.138, 0.6135], ["O", 0.9387, 0.7701, 0.7132], ["La", 0.3032, 0.4835, 0.3317], ["O", 0.9352, 0.9019, 0.5795], ["Hf", 0.7354, 0.0268, 0.8543], ["O", 0.4515, 0.9993, 0.6495], ["O", 0.3591, 0.4351, 0.4222], ["O", 0.3533, 0.6076, 0.8184], ["O", 0.9045, 0.055, 0.8852], ["O", 0.6973, 0.2528, 0.5944], ["O", 0.1799, 0.2843, 0.8411], ["O", 0.6747, 0.9262, 0.3367], ["O", 0.4366, 0.3576, 0.3278], ["O", 0.2954, 0.4419, 0.6329], ["O", 0.6358, 0.6504, 0.7897], ["O", 0.216, 0.1739, 0.4421], ["Hf", 0.1267, 0.4534, 0.6594], ["O", 0.7751, 0.2215, 0.4176], ["Hf", 0.7851, 0.8405, 0.3338], ["Hf", 0.2085, 0.2844, 0.7626], ["O", 0.0152, 0.5291, 0.6942], ["La", 0.2483, 0.0198, 0.513], ["O", 0.2058, 0.0987, 0.7868], ["O", 0.8702, 0.4614, 0.8151], ["O", 0.9546, 0.0251, 0.3038], ["O", 0.9649, 0.9017, 0.8072], ["O", 0.1428, 0.5292, 0.5809], ["O", 0.182, 0.1663, 0.6937], ["O", 0.6007, 0.3297, 0.2571], ["O", 0.9241, 0.6032, 0.4868], ["La", 0.298, 0.9518, 0.8022], ["Hf", 0.6906, 0.2917, 0.7921], ["Hf", 0.4316, 0.2019, 0.2858], ["O", 0.5086, 0.8221, 0.6005], ["O", 0.5201, 0.962, 0.4092], ["La", 0.0919, 0.529, 0.7944], ["La", 0.5584, 0.6014, 0.4773], ["O", 0.2886, 0.6777, 0.6589], ["O", 0.5463, 0.7075, 0.7035], ["Hf", 0.3617, 0.6216, 0.5854], ["Hf", 0.185, 0.3179, 0.4782], ["Hf", 0.8956, 0.7207, 0.4269], ["O", 0.8514, 0.2153, 0.3206], ["La", 0.1266, 0.6096, 0.4943], ["O", 0.9731, 0.2594, 0.6595], ["O", 0.5475, 0.3954, 0.5264], ["Hf", 0.3537, 0.9728, 0.387], ["Hf", 0.9377, 0.7402, 0.5468], ["H", 0.2911, 0.6199, 0.2284], ["H", 0.2101, 0.0745, 0.2136], ["H", 0.9345, 0.0941, 0.292], ["H", 0.8266, 0.4629, 0.2323], ["H", 0.4974, 0.3598, 0.82], ["H", 0.3537, 0.5405, 0.8416], ["H", 0.1879, 0.9842, 0.9183], ["H", 0.5333, 0.3305, 0.8771]]}, "structure_after_r2scan": {"lattice_angstrom": [[11.424, 0.0, 0.0], [-5.712, 9.894, 0.0], [0.0, 0.0, 25.08]], "sites_fractional": [["W", 0.123, 0.6813, 0.0679], ["Se", 0.7909, 0.3483, 0.0012], ["Se", 0.7885, 0.3464, 0.1347], ["W", 0.29, 0.0145, 0.068], ["Se", 0.956, 0.6806, 0.0013], ["Se", 0.9564, 0.6808, 0.135], ["W", 0.1231, 0.1824, 0.0693], ["Se", 0.789, 0.847, 0.0013], ["Se", 0.7894, 0.8474, 0.1353], ["W", 0.2901, 0.5144, 0.0685], ["Se", 0.9577, 0.1825, 0.0022], ["Se", 0.9557, 0.181, 0.1357], ["W", 0.4567, 0.8475, 0.0675], ["Se", 0.1232, 0.514, 0.0017], ["Se", 0.1228, 0.5149, 0.1348], ["W", 0.4565, 0.3474, 0.0686], ["Se", 0.1205, 0.0148, 0.0032], ["Se", 0.1215, 0.0123, 0.1345], ["W", 0.6234, 0.6812, 0.0683], ["Se", 0.2896, 0.3474, 0.0021], ["Se", 0.2909, 0.3486, 0.1357], ["W", 0.7909, 0.0143, 0.0681], ["Se", 0.4565, 0.6801, 0.0013], ["Se", 0.457, 0.6818, 0.1347], ["W", 0.6236, 0.1813, 0.0674], ["Se", 0.2898, 0.8477, 0.0012], ["Se", 0.2903, 0.848, 0.1345], ["W", 0.79, 0.5139, 0.0683], ["Se", 0.4562, 0.1815, 0.0011], ["Se", 0.4575, 0.1802, 0.1341], ["W", 0.954, 0.8459, 0.0683], ["Se", 0.6231, 0.5139, 0.0018], ["Se", 0.6236, 0.5144, 0.1352], ["W", 0.9562, 0.3477, 0.0685], ["Se", 0.6249, 0.0146, 0.0009], ["Se", 0.6232, 0.0144, 0.1341], ["La", 0.0927, 0.6307, 0.3036], ["La", 0.7155, 0.5052, 0.3158], ["O", 0.1411, 0.2654, 0.3432], ["O", 0.7085, 0.4592, 0.7411], ["O", 0.5579, 0.4111, 0.653], ["Hf", 0.1045, 0.0835, 0.3711], ["O", 0.3002, 0.8546, 0.4554], ["O", 0.2734, 0.5919, 0.2624], ["Hf", 0.6872, 0.0928, 0.3534], ["Hf", 0.4237, 0.2857, 0.4037], ["La", 0.8724, 0.9704, 0.492], ["O", 0.7297, 0.6903, 0.3904], ["Hf", 0.9851, 0.2935, 0.3819], ["La", 0.1176, 0.7441, 0.6574], ["O", 0.2534, 0.8306, 0.3364], ["O", 0.5493, 0.606, 0.5789], ["O", 0.7829, 0.0158, 0.5703], ["O", 0.89, 0.5179, 0.257], ["O", 0.2181, 0.9376, 0.7121], ["Hf", 0.0875, 0.0772, 0.8506], ["O", 0.3212, 0.1818, 0.5901], ["O", 0.1868, 0.4255, 0.7348], ["Hf", 0.4453, 0.3879, 0.5855], ["La", 0.4016, 0.1548, 0.6859], ["O", 0.581, 0.3533, 0.8462], ["O", 0.2107, 0.0104, 0.8844], ["O", 0.0462, 0.8749, 0.4753], ["O", 0.5404, 0.0336, 0.5255], ["O", 0.1291, 0.7265, 0.7993], ["O", 0.148, 0.8, 0.5614], ["Hf", 0.4916, 0.8758, 0.479], ["O", 0.7938, 0.7171, 0.4965], ["O", 0.9266, 0.6076, 0.3677], ["O", 0.6015, 0.8458, 0.8649], ["Hf", 0.8536, 0.1064, 0.7167], ["O", 0.006, 0.1312, 0.7687], ["La", 0.7342, 0.8181, 0.6241], ["O", 0.7388, 0.6996, 0.2796], ["O", 0.6853, 0.9859, 0.6707], ["O", 0.124, 0.4856, 0.3576], ["O", 0.7914, 0.2451, 0.7305], ["O", 0.734, 0.9614, 0.7766], ["Hf", 0.051, 0.9655, 0.7336], ["O", 0.6395, 0.8368, 0.4717], ["O", 0.4222, 0.3708, 0.755], ["O", 0.9771, 0.8819, 0.376], ["O", 0.9181, 0.9825, 0.6807], ["Hf", 0.4757, 0.8374, 0.6826], ["O", 0.6206, 0.4016, 0.4153], ["Hf", 0.6354, 0.051, 0.5965], ["O", 0.0816, 0.3895, 0.4569], ["O", 0.7098, 0.1672, 0.8473], ["O", 0.0791, 0.1644, 0.5238], ["Hf", 0.5739, 0.5228, 0.7235], ["O", 0.333, 0.4331, 0.5291], ["La", 0.6658, 0.2851, 0.4849], ["O", 0.893, 0.6182, 0.6102], ["O", 0.4435, 0.1387, 0.4448], ["O", 0.3764, 0.6828, 0.5069], ["O", 0.5217, 0.1026, 0.3272], ["La", 0.7952, 0.4149, 0.6572], ["Hf", 0.5554, 0.7573, 0.7936], ["O", 0.287, 0.1374, 0.2327], ["O", 0.9773, 0.1212, 0.4158], ["O", 0.2959, 0.1021, 0.3546], ["La", 0.8796, 0.66, 0.7959], ["O", 0.5084, 0.1515, 0.7648], ["O", 0.4408, 0.8359, 0.7607], ["La", 0.0772, 0.133, 0.6128], ["O", 0.9491, 0.7645, 0.7135], ["La", 0.313, 0.4754, 0.3292], ["O", 0.9482, 0.897, 0.5773], ["Hf", 0.7553, 0.0232, 0.8515], ["O", 0.4646, 0.9953, 0.6487], ["O", 0.3712, 0.4307, 0.4204], ["O", 0.3674, 0.6026, 0.8189], ["O", 0.9219, 0.0534, 0.8863], ["O", 0.7098, 0.2481, 0.5918], ["O", 0.1919, 0.2807, 0.8407], ["O", 0.6983, 0.9317, 0.3341], ["O", 0.4497, 0.3542, 0.326], ["O", 0.3057, 0.4352, 0.631], ["O", 0.6492, 0.6446, 0.7894], ["O", 0.2298, 0.1706, 0.441], ["Hf", 0.1397, 0.4497, 0.6589], ["O", 0.7852, 0.2155, 0.4174], ["Hf", 0.8016, 0.8386, 0.3314], ["Hf", 0.2194, 0.2791, 0.7622], ["O", 0.0268, 0.5252, 0.6916], ["La", 0.2594, 0.0152, 0.512], ["O", 0.2178, 0.0949, 0.7876], ["O", 0.884, 0.4553, 0.8146], ["O", 0.9799, 0.0172, 0.2995], ["O", 0.9789, 0.8974, 0.8082], ["O", 0.1571, 0.5279, 0.5795], ["O", 0.1926, 0.1598, 0.6938], ["O", 0.6046, 0.3246, 0.2519], ["O", 0.9353, 0.5967, 0.4851], ["La", 0.3119, 0.9474, 0.8025], ["Hf", 0.7036, 0.2858, 0.7907], ["Hf", 0.4405, 0.1982, 0.2827], ["O", 0.52, 0.8174, 0.5997], ["O", 0.5319, 0.9562, 0.4054], ["La", 0.1085, 0.525, 0.797], ["La", 0.5676, 0.5974, 0.4766], ["O", 0.3018, 0.6731, 0.6585], ["O", 0.5593, 0.7033, 0.7032], ["Hf", 0.3738, 0.6181, 0.5843], ["Hf", 0.1972, 0.3142, 0.477], ["Hf", 0.904, 0.714, 0.425], ["O", 0.8628, 0.2223, 0.3194], ["La", 0.1408, 0.6072, 0.493], ["O", 0.9866, 0.2551, 0.6587], ["O", 0.5548, 0.3888, 0.5239], ["Hf", 0.3664, 0.9696, 0.3845], ["Hf", 0.9494, 0.7339, 0.5451], ["H", 0.3277, 0.6424, 0.2323], ["H", 0.1911, 0.0905, 0.2397], ["H", 0.9627, 0.085, 0.284], ["H", 0.8349, 0.443, 0.2336], ["H", 0.505, 0.3426, 0.8244], ["H", 0.3658, 0.5311, 0.8402], ["H", 0.1932, 0.9683, 0.919], ["H", 0.5441, 0.3061, 0.8793]]}, "definitions": "The barrier for holes is the channel's valence edge less the insulator's, and that for electrons is the insulator's conduction edge less the channel's. By our own rule, the glass's valence edge passes over one filled level for every 20 anions, which in oxides usually puts it 0.2 to 0.7 eV under the highest, and with nitrogen can put it further. Its conduction edge passes over up to as many empty levels that are spread over fewer than ten atoms.", "run_times": ["r²SCAN and HSE06 on the channel in our DFT code, 2 runs (3 to 12 atoms): 24 to 45 s each on 16 vCPUs (AMD EPYC, Intel Xeon).", "melt, quench and vibrations of the glass with PET-MAD, 6 runs (98 atoms): 1,473 to 1,861 s each on 4 vCPUs (AMD EPYC).", "r²SCAN relaxation of the glass in our DFT code, 6 runs (98 atoms): 194 to 507 s each on 16 vCPUs (AMD EPYC, Intel Xeon).", "levels of the glass in our DFT code, once with HSE06 and twice with dielectric-dependent PBE0, 6 runs (98 atoms): 481 to 1,260 s each on 16 vCPUs (AMD EPYC, Intel Xeon).", "melt and quench of the film with PET-MAD, 16 runs (124 atoms): 1,356 to 2,573 s each on 4 vCPUs (AMD EPYC).", "relaxation of the sheet on the film with PET-MAD and D3, 16 runs (160 atoms): 383 to 1,130 s each on 4 vCPUs (AMD EPYC).", "r²SCAN+rVV10 relaxation of the stack in our DFT code, 16 runs (160 atoms): 116 to 248 s each on 16 vCPUs (AMD EPYC, Intel Xeon)."]}